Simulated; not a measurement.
{"formula": "Ca5Te4Se", "space_group": "Immm", "property": "Seebeck coefficient against doping and temperature", "of": {"carriers": "holes"}, "method": {"name": "Boltzmann equation at a constant relaxation time, on r²SCAN's bands with spin–orbit coupling and without rVV10", "program": "The DFT code and BoltzTraP2 26.3.1", "known_error": "In our only tests with gaps over 1 eV in r²SCAN, on three oxides and TiCoSb, whose gaps reach 2.2 eV, it fell short of all 14 measured coefficients, typically by a third. Our checks add no k-points between the lines that a note describes, so a value can occasionally be off by several times what they show, above all where many bands cross near an edge, as in a supercell."}, "notes": ["Each mass is that of one parabolic band with as many holes and the same conductivity or Seebeck coefficient.", "The values without an axis are for grains of all orientations side by side.", "While one sign of carrier conducts, the coefficient depends on how the relaxation time changes with energy, and not on its length. The second set of values has scattering in proportion to the density of states, which in doped crystals missed measurements by more, nearly always falling short, and sometimes had the wrong sign.", "Doping only moves the Fermi level in the static crystal's bands, which is crude at 10²¹ per cm³. Phonon drag and polarons are left out, and whether the crystal can be so doped or so heated isn't calculated.", "The remaining notes are on the crystal's structure and ground state.", "The gap in r²SCAN+rVV10 is typically 20 to 30% too narrow, by our tests.", "With spin–orbit coupling a gap in r²SCAN+rVV10 is usually too narrow, so it needn't be nearer the real one than the gap without."], "structure": {"cell": {"a": 4.417, "b": 6.276, "c": 22.169}, "sites": [["Ca", "2a", 0, 0, 0], ["Ca", "4i", 0, 0, 0.2018], ["Ca", "4i", 0, 0, 0.4077], ["Te", "4j", 0.5, 0, 0.0995], ["Te", "4j", 0.5, 0, 0.3034], ["Se", "2d", 0.5, 0, 0.5]], "relaxed_in": "r²SCAN+rVV10", "starting_structure": "a calculated one from the Alexandria database"}, "values": {"net_doping_per_cm3": [1e+18, 1e+19, 1e+20, 1e+21], "seebeck_coefficient_microvolt_per_K": {"300 K": [398, 216, 95, 22], "600 K": [525, 331, 162, 44], "900 K": [592, 395, 210, 67]}, "seebeck_coefficient_with_scattering_by_density_of_states_microvolt_per_K": {"300 K": [321, 139, 43, 7], "600 K": [433, 241, 91, 12], "900 K": [503, 308, 134, 20]}, "seebeck_coefficient_by_axis_microvolt_per_K": {"a": {"300 K": [386, 202, 85, 25], "600 K": [510, 317, 156, 50], "900 K": [584, 388, 208, 75]}, "b": {"300 K": [406, 226, 103, 24], "600 K": [539, 346, 174, 50], "900 K": [606, 409, 223, 75]}, "c": {"300 K": [415, 234, 101, 10], "600 K": [534, 339, 159, 18], "900 K": [585, 387, 196, 32]}}, "conductivity_over_relaxation_time_1e18_per_ohm_m_s": {"300 K": [0.059, 0.56, 4.7, 30], "600 K": [0.049, 0.48, 4.4, 30], "900 K": [0.043, 0.43, 4.0, 28]}, "conductivity_over_relaxation_time_by_axis_1e18_per_ohm_m_s": {"a": {"300 K": [0.088, 0.82, 5.7, 38], "600 K": [0.065, 0.63, 5.3, 37], "900 K": [0.054, 0.53, 4.9, 35]}, "b": {"300 K": [0.049, 0.47, 4.4, 35], "600 K": [0.045, 0.44, 4.3, 34], "900 K": [0.042, 0.42, 4.1, 33]}, "c": {"300 K": [0.04, 0.39, 4.0, 18], "600 K": [0.038, 0.38, 3.6, 18], "900 K": [0.033, 0.33, 3.1, 16]}}, "undoped_seebeck_coefficient_microvolt_per_K": {"900 K": -254}, "undoped_seebeck_coefficient_with_scattering_by_density_of_states_microvolt_per_K": {"900 K": 57}, "undoped_seebeck_coefficient_by_axis_microvolt_per_K": {"a": {"900 K": -156}, "b": {"900 K": -307}, "c": {"900 K": -319}}, "undoped_conductivity_over_relaxation_time_1e18_per_ohm_m_s": {"900 K": 0.0002}, "undoped_conductivity_over_relaxation_time_by_axis_1e18_per_ohm_m_s": {"a": {"900 K": 0.00023}, "b": {"900 K": 0.00021}, "c": {"900 K": 0.00017}}, "undoped_carriers_of_each_sign_per_cm3": {"900 K": 1900000000000000.0}, "fermi_level_below_the_valence_band_top_eV": {"300 K": [-0.05, 0.02, 0.13, 0.42], "600 K": [-0.17, -0.05, 0.1, 0.41], "900 K": [-0.32, -0.14, 0.06, 0.4]}, "conductivity_mass_in_electron_masses": {"300 K": [0.48, 0.5, 0.6, 0.93], "600 K": [0.57, 0.58, 0.64, 0.96], "900 K": [0.65, 0.66, 0.7, 1.0]}, "seebeck_mass_in_electron_masses": {"300 K": [0.48, 0.51, 0.73, 0.72], "600 K": [0.64, 0.65, 0.74, 0.73], "900 K": [0.71, 0.72, 0.75, 0.76]}, "highest_power_factor_over_relaxation_time_1e10_W_per_m_K2_s": {"300 K": 4.3, "600 K": 12, "900 K": 20}, "doping_at_that_power_factor_per_cm3": {"300 K": 1e+20, "600 K": 2e+20, "900 K": 2e+20}, "seebeck_coefficient_at_that_power_factor_microvolt_per_K": {"300 K": 90, "600 K": 132, "900 K": 150}, "with_a_coefficient_of_at_least_100_microvolt_per_K": {"highest_power_factor_over_relaxation_time_1e10_W_per_m_K2_s": {"300 K": 4.2}, "doping_at_that_power_factor_per_cm3": {"300 K": 9e+19}, "seebeck_coefficient_at_that_power_factor_microvolt_per_K": {"300 K": 100}}, "gap_of_these_bands_eV": 1.68}, "ground_state": {"method": "r²SCAN+rVV10", "program": "dft", "energy_above_hull_meV_per_atom": 17, "magnetic_order": "none"}, "notes_on_the_results": {"notes": ["The bands have a gap of 1.68 eV, against a gap of 1.91 eV without spin–orbit coupling.", "Within 0.3 eV of their top, the valence bands have maxima at Γ (one valley) and at Γ (one valley, 0.09 eV lower).", "The sums count the calculated bands' states within 1.2 eV of the band edges, with BoltzTraP2's limit on the Fermi function's argument (fd._FD_XMAX) set to 60. For the second set, our script finds the mean squared velocity at each energy in bins of 0.005 meV, on up to eight randomly shifted k-meshes.", "BoltzTraP2 interpolated the bands from 724 k-points that symmetry leaves distinct, and misses further points near the edges by about 1 meV. The crystal's lattice planes lie up to 11.1 Å apart, so each k-point near a band edge was put on a line of 16 across the zone, at right angles to those planes. As a check, the sums were repeated with lines of half as many, and with a Fourier series that is smoother from one line to the next, each time with other random shifts. That changes the given tables of Seebeck coefficients and conductivities by 2% or less, with a coefficient's size taken as at least 86 μV/K and at most 500.", "The undoped values hang on the gap, and the coefficient above all on the assumption that electrons and holes have the same relaxation time. At 900 K the two sets disagree even in its sign, so the bands alone don't settle it. At 900 K they hold only for a perfect crystal, since a real one's defects can outnumber so few carriers. At 300 and 600 K so few carriers cross the gap that they aren't given.", "The highest power factor is sought among the dopings of 10¹⁷ to 10²¹ per cm³ that give the coefficient the carriers' own sign, and leave the Fermi level within 0.5 eV of the gap. At 300 K its coefficient is under 100 μV/K in size, so the carriers' own conduction of heat would leave a poor thermoelectric."]}, "run_times": {"this_property": ["r²SCAN single point, 2 runs (10 atoms): 10 s (25 k-points) and 24 s (120 k-points) on 4 vCPUs (AMD EPYC).", "r²SCAN single point with band energies, 2 runs (10 atoms, 25 k-points): 14 s (bands at 13 k-points) and 24 s (bands at 52 k-points) on 4 vCPUs (AMD EPYC).", "r²SCAN+SOC single point with band energies, 3 runs (10 atoms, 25 k-points): from 40 s (bands at 99 k-points) to 72 s (bands at 137 k-points) on 16 vCPUs, summing to 2.8 min.", "r²SCAN+SOC single point with band energies, 2 runs (10 atoms, 25 k-points, bands at 247 k-points): 2.8 to 4.0 min each on 16 vCPUs (Intel Xeon).", "BoltzTraP2, band interpolation and Boltzmann transport, 3 runs (10 atoms, 9 bands): from 12 s (384 irreducible k-points) to 27 s (724 irreducible k-points) on 4 vCPUs (AMD EPYC), summing to 57 s.", "BoltzTraP2, band interpolation and search for valleys (10 atoms, 9 bands, 236 irreducible k-points): 2 s on 4 vCPUs (AMD EPYC).", "Together these used 2.7 vCPU-hours."]}}